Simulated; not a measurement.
{"formula": "Sr2MnReN4", "space_group": "Pmmn", "property": "orbital make-up of the electronic states", "method": {"name": "r²SCAN, with Löwdin's projections of the states", "program": "our DFT code", "known_error": "In our tests on 61 crystals, our DFT code and VASP agreed within 0.05 eV on a centre and 1 point on a share nine times in ten, but another choice of orbitals often changes a share by 10 to 60% of itself, and typically moves a centre by 0.1 eV, or by 0.3 for an early metal's d and 0.7 for a metal's p."}, "notes": ["Our DFT code projects the states on free atoms' orbitals, made orthogonal by Löwdin's method, and our own script averages over energy, so counts and shares are approximate.", "A shell's centre is the mean energy of the middle 80% of its filled states, over all its element's atoms, and its marks are the means around their 10% and 90% points. Its count includes its share of the bonds, so a formally empty shell has one too.", "What a shell has below the lowest energy that is counted, as in the 2s bands of N, O and F, is left out, so its count can be short.", "Energies are from the Fermi level, and states are counted down to −12 eV. A shell may have gaps between its marks, so its centre is a mean and needn't be a level. Weight in a distant band can pull a mark far out, and the centre too.", "Densities of states are of both spins, and are converged to about 5%, except beside narrow peaks and in dips. Those at the Fermi level are averaged over about 0.1 eV, so beside a steep edge they take in its tail.", "The rest of the states lies in shells that aren't named, such as most elements' outer s, or in no orbital, as between the atoms. Most metals' empty p shells aren't projected on, so their neighbours' counts and shares take in part of that weight.", "The empty d shell of Sr is projected on for the shares, and not for the counts.", "The d shell of Sr is wide enough to take in part of the neighbours' states, so its weight at the Fermi level can be too high.", "These states are calculated without spin–orbit coupling, which would split Re 5d.", "The remaining notes are on the crystal's structure and ground state.", "r²SCAN can give a metal moments that are too large, or that the real one lacks, and can choose the wrong order."], "caution": "The crystal's structure or ground state is in some doubt; see the notes after the results.", "structure": {"origin_choice": 2, "cell": {"a": 5.779, "b": 7.112, "c": 6.131}, "sites": [["Sr", "4e", 0.25, 0.0025, 0.2409], ["Mn", "2a", 0.25, 0.25, 0.7824], ["Re", "2b", 0.25, 0.75, 0.7985], ["N", "4e", 0.25, 0.524, 0.6541], ["N", "4f", 0.5074, 0.25, 0.0007]], "relaxed_in": "r²SCAN", "starting_structure": "a calculated one from the Alexandria database"}, "values": {"filled_shells": {"Mn 3d": {"electrons_per_atom": 5.3, "centre_eV": -3.76, "lower_mark_eV": -6.4, "upper_mark_eV": -1.9}, "Re 5d": {"electrons_per_atom": 4.5, "centre_eV": -6.24, "lower_mark_eV": -7.2, "upper_mark_eV": -2.4}, "N 2p": {"electrons_per_atom": 4.3, "centre_eV": -4.9, "lower_mark_eV": -6.9, "upper_mark_eV": -2.5}}, "states_at_the_fermi_level_per_eV_per_atom": 0.22, "mean_states_per_eV_per_atom_in_ranges_from_the_fermi_level": {"−1.5 to 0 eV": 0.091, "−0.3 to 0 eV": 0.15, "0 to 0.3 eV": 0.32, "0 to 1.5 eV": 0.52}, "shares_at_the_fermi_level_percent": {"Re 5d": 26, "N 2p": 20, "Sr 4d": 20, "Mn 3d": 10, "the rest": 23}, "states_at_the_fermi_level_per_eV_per_atom_of_its_element": {"Sr 4d": 0.18, "Mn 3d": 0.18, "Re 5d": 0.47, "N 2p": 0.091}}, "ground_state": {"method": "r²SCAN", "program": "our DFT code", "energy_above_hull_meV_per_atom": 35, "magnetic_order": "antiferromagnetic"}, "notes_on_the_results": {"notes": ["Within 1.5 eV of the Fermi level the density of states, per eV and atom and averaged over about 0.1 eV, is highest (0.84) at +0.55 eV. It stays above half of that from +0.23 to +1.03 eV. Unaveraged, it is under 0.002, as in a gap or a very light band, from about −1.42 to −1.17 eV.", "The remaining notes are on the crystal's structure and ground state.", "Without a U, r²SCAN may turn an insulating nitride with moments into a metal: in our tests HSE06 opened a gap of over 0.3 eV in 12 of 40 such metals."]}, "run_times": {"this_property": ["Our DFT code, r²SCAN single point with density of states, 2 runs (16 atoms, 180 k-points, 1,188-point k-mesh for the density of states, spin-polarised): 3.0 to 3.2 min each on 16 vCPUs (Intel Xeon).", "Of these, the runs added for the analysis of the shells (methods run: r²SCAN) used 51 vCPU-minutes.", "Of these, the runs added for the analysis of the Fermi level (methods run: r²SCAN) used 47 vCPU-minutes.", "A calculation may also rest on runs that weren't added for it."]}}